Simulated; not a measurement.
{"series": "Capture at the levels of Ag_Ti in tetragonal SrTiO₃", "what_changes": "the charge", "about": "These values are gathered from the members' own records, and the series may have further members that aren't given here. A pair of members is compared in the methods that have both. The methods disagree on it if two put it in opposite orders, each by more than any stated margin, and it's otherwise too close to tell if one is within that margin. Signs are counted likewise. A percentage is null where the mean size is within the margin. Agreement between methods doesn't show that they're right.", "quantities": [{"quantity": "the level above the valence band, in eV", "methods_and_checks": ["DFT, in supercells of 120 to 224 sites, with the screened hybrid HSE06, r²SCAN with 1/ε∞ of exact exchange (DD-r²SCAN), the middle-range hybrid HISS and plain r²SCAN. Each has its own band edges and its own curves, along the line between the two charges' minima. A small v is a vacancy. HSE06's levels passed their lab check, missing 55 measured ones, mostly in Si, Ge and GaN, by 0.13 eV on average (10% of the gap), while HISS's and r²SCAN's failed it. HSE06's differences within a host missed by 0.14 eV, nearly their own mean size, its only three in oxides were about 0.4 eV too shallow, and no gate oxide or silicon nitride was checked."], "members": [{"member": "(+1/0)", "note": "0 is never the stable charge. Its own record has further notes. The search for starts, in HSE06 or r²SCAN, met a state well under its own lowest Ag_Ti(+1), at this charge or another, in which the host had rearranged further or another defect had formed. That state wasn't taken as a start.", "HSE06": 0.95, "DD-r²SCAN": 1.13, "HISS": 1.21, "r²SCAN": 0.57}, {"member": "(0/-1)", "note": "0 is never the stable charge. Its own record has further notes.", "HSE06": 0.93, "DD-r²SCAN": 1.07, "HISS": 1.13, "r²SCAN": 0.59}, {"member": "(-1/-2)", "note": "Its own record has further notes.", "HSE06": 1.52, "DD-r²SCAN": 1.81, "HISS": 1.83, "r²SCAN": 1.19}, {"member": "(-2/-3)", "note": "Its own record has further notes.", "HSE06": 2.16, "DD-r²SCAN": 2.44, "HISS": 2.7}], "agreement": {"margin": 0.03, "all methods": {"on_each_member's_sign": {"agree": 4, "disagree": 0}, "on_each_pair's_order": {"agree": 5, "disagree": 0}}, "DD-r²SCAN against HSE06": {"on_each_member's_sign": {"agree": 4, "disagree": 0}, "on_each_pair's_order": {"agree": 5, "disagree": 0}, "mean_difference": 0.222, "mean_absolute_difference_as_percent_of_the_mean_size": 16.0, "mean_absolute_difference_in_changes_between_members_as_percent_of_their_mean_size": 12.9}, "HISS against HSE06": {"on_each_member's_sign": {"agree": 4, "disagree": 0}, "on_each_pair's_order": {"agree": 5, "disagree": 0}, "mean_difference": 0.328, "mean_absolute_difference_as_percent_of_the_mean_size": 23.6, "mean_absolute_difference_in_changes_between_members_as_percent_of_their_mean_size": 25.1}, "r²SCAN against HSE06": {"on_each_member's_sign": {"disagree": 0}, "on_each_pair's_order": {"disagree": 0}, "mean_difference": -0.35, "mean_absolute_difference_as_percent_of_the_mean_size": 30.9, "mean_absolute_difference_in_changes_between_members_as_percent_of_their_mean_size": 8.5}}}, {"quantity": "the mean of the two charges' relaxation energies, in eV", "methods_and_checks": ["DFT, in supercells of 120 to 224 sites, with the screened hybrid HSE06, r²SCAN with 1/ε∞ of exact exchange (DD-r²SCAN), the middle-range hybrid HISS and plain r²SCAN. Each has its own band edges and its own curves, along the line between the two charges' minima. A small v is a vacancy. These missed their lab check: 20 in HSE06, mostly in GaN, were too large by 0.17 eV on average (53% of their mean), as an offset and not a factor, though changes within a host were good to 28%."], "members": [{"member": "(+1/0)", "note": "0 is never the stable charge. Its own record has further notes.", "HSE06": 1.07, "DD-r²SCAN": 1.06, "HISS": 1.21, "r²SCAN": 0.87}, {"member": "(0/-1)", "note": "0 is never the stable charge. Its own record has further notes.", "HSE06": 1.07, "DD-r²SCAN": 1.06, "HISS": 1.21, "r²SCAN": 0.87}, {"member": "(-1/-2)", "note": "Its own record has further notes.", "HSE06": 1.02, "DD-r²SCAN": 1.03, "HISS": 1.14, "r²SCAN": 0.88}, {"member": "(-2/-3)", "note": "Its own record has further notes.", "HSE06": 1.06, "DD-r²SCAN": 1.03, "HISS": 1.16}], "agreement": {"margin": 0.03, "all methods": {"on_each_member's_sign": {"agree": 4, "disagree": 0}, "on_each_pair's_order": {"agree": 0, "disagree": 0, "too_close_to_tell": 6}}, "DD-r²SCAN against HSE06": {"on_each_member's_sign": {"agree": 4, "disagree": 0}, "on_each_pair's_order": {"agree": 0, "disagree": 0, "too_close_to_tell": 6}, "mean_difference": -0.01, "mean_absolute_difference_as_percent_of_the_mean_size": 1.4, "mean_absolute_difference_in_changes_between_members_as_percent_of_their_mean_size": null}, "HISS against HSE06": {"on_each_member's_sign": {"agree": 4, "disagree": 0}, "on_each_pair's_order": {"disagree": 0, "too_close_to_tell": 4}, "mean_difference": 0.125, "mean_absolute_difference_as_percent_of_the_mean_size": 11.8, "mean_absolute_difference_in_changes_between_members_as_percent_of_their_mean_size": null}, "r²SCAN against HSE06": {"on_each_member's_sign": {"disagree": 0}, "on_each_pair's_order": {"agree": 0, "disagree": 0}, "mean_difference": -0.18, "mean_absolute_difference_as_percent_of_the_mean_size": 17.1, "mean_absolute_difference_in_changes_between_members_as_percent_of_their_mean_size": 120.0}}}, {"quantity": "the classical barrier to capturing an electron, in eV, where the level is in the gap and the curves give one under 2.5", "methods_and_checks": ["DFT, in supercells of 120 to 224 sites, with the screened hybrid HSE06, r²SCAN with 1/ε∞ of exact exchange (DD-r²SCAN), the middle-range hybrid HISS and plain r²SCAN. Each has its own band edges and its own curves, along the line between the two charges' minima. A small v is a vacancy. These missed their lab check: half of 16 in HSE06 were 0.12 to 2.3 eV where the measured activation energy is under 0.09, so a high one doesn't show that the real capture is slow."], "members": [{"member": "(+1/0)", "note": "0 is never the stable charge. Its own record has further notes. HSE06's, DD-r²SCAN's, HISS's and r²SCAN's rest on an extended curve."}, {"member": "(0/-1)", "note": "0 is never the stable charge. Its own record has further notes."}, {"member": "(-1/-2)", "note": "Its own record has further notes. HSE06's, DD-r²SCAN's, HISS's and r²SCAN's rest on an extended curve.", "r²SCAN": 0.01}, {"member": "(-2/-3)", "note": "Its own record has further notes.", "HSE06": 0.01, "DD-r²SCAN": 0.03, "HISS": 0.01}]}, {"quantity": "the classical barrier to capturing a hole, in eV, where the level is in the gap and the curves give one under 2.5", "methods_and_checks": ["DFT, in supercells of 120 to 224 sites, with the screened hybrid HSE06, r²SCAN with 1/ε∞ of exact exchange (DD-r²SCAN), the middle-range hybrid HISS and plain r²SCAN. Each has its own band edges and its own curves, along the line between the two charges' minima. A small v is a vacancy. These missed their lab check: half of 16 in HSE06 were 0.12 to 2.3 eV where the measured activation energy is under 0.09, so a high one doesn't show that the real capture is slow."], "members": [{"member": "(+1/0)", "note": "0 is never the stable charge. Its own record has further notes.", "HSE06": 0.0, "DD-r²SCAN": 0.01, "HISS": 0.0, "r²SCAN": 0.02}, {"member": "(0/-1)", "note": "0 is never the stable charge. Its own record has further notes. HSE06's, DD-r²SCAN's and HISS's rest on an extended curve.", "HSE06": 0.0, "DD-r²SCAN": 0.0, "HISS": 0.0, "r²SCAN": 0.02}, {"member": "(-1/-2)", "note": "Its own record has further notes.", "HSE06": 0.08, "r²SCAN": 0.04}, {"member": "(-2/-3)", "note": "Its own record has further notes. HSE06's, DD-r²SCAN's and HISS's rest on an extended curve."}]}]}